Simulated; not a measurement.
{"formula": "YIrGa3", "space_group": "Pm-3m", "property": "relaxed structure and formation energy", "method": {"name": "r²SCAN", "program": "dft", "known_error": "On alloys and other crystals with few anions or none in our tests, it missed measured formation enthalpies by 0.05 eV per atom and volumes by 1.5% on average. Its competing phases and elements may have used any of our builds. Put on one zero, their energies agreed within 0.13 meV per atom in nine of ten, but about one magnetic run in fifty ended in another state."}, "notes": ["A learned potential took the relaxation's first steps, and DFT finished it. No distortion of lower symmetry was looked for, except any that an order of spins or orbitals brings, so the crystal may be unstable against one.", "The values with spin–orbit coupling rest on a further run, with no atom moved. All the others leave it out.", "The hull is built from a list of measured and predicted phases of these elements, in the same method. Most of those were relaxed by a learned potential and then loosely by DFT, which in a few left the potential's cell as it was.", "In our tests the cohesive energies of 22 transition metals missed by 0.4 eV per atom on average, and a compound carries its elements' errors in proportion.", "The states at the Fermi level are averaged over about 0.1 eV.", "A label such as Ga1 counts that element's sites, in the structure's order.", "The formation energy is relative to hcp Y (ferromagnetic in r²SCAN, unlike the real metal; the moments lower that metal by about 40 meV per Y atom), fcc Ir and α-Ga.", "Our list of phases has no other structure of this formula, so none was compared."], "structure": {"cell": {"a": 6.387}, "sites": [["Y", "3c", 0, 0.5, 0.5], ["Ir", "3d", 0.5, 0, 0], ["Ga", "1b", 0.5, 0.5, 0.5], ["Ga", "8g", 0.2105, 0.2105, 0.2105]], "relaxed_in": "r²SCAN", "before_relaxation": {"source": "a calculated one from the Alexandria database", "space_group": "Pm-3m", "cell": {"a": 6.441}, "sites": [["Y", "3c", 0, 0.5, 0.5], ["Ir", "3d", 0.5, 0, 0], ["Ga", "1b", 0.5, 0.5, 0.5], ["Ga", "8g", 0.2116, 0.2116, 0.2116]]}}, "values": {"formation_energy_eV_per_atom": -0.738, "energy_above_hull_meV_per_atom": 42, "cohesive_energy_eV_per_atom": 4.69, "band_gap_eV": 0.0, "states_at_fermi_level_per_eV_per_atom": 0.4, "unenhanced_sommerfeld_coefficient_mJ_per_K2_per_mol_of_atoms": 0.94, "density_g_per_cm3": 9.38, "volume_Å3_per_atom": 17.37, "magnetic_order": "none", "formation_energy_with_spin_orbit_eV_per_atom": -0.734, "band_gap_with_spin_orbit_eV": 0.0, "states_at_fermi_level_with_spin_orbit_per_eV_per_atom": 0.36, "dimensions_of_bonding": 3, "is_polar": false, "nearest_neighbours_Å": {"Ir–Ga": 2.65, "Y–Ga": 2.94}, "neighbours": {"Y": "10 Ga (8 at 2.94 and 2 at 3.19 Å) and 4 Ir at 3.19 Å", "Ir": "8 Ga at 2.65 Å and 4 Y at 3.19 Å [cuboctahedron]", "Ga1": "6 Y at 3.19 Å and 8 Ga at 3.20 Å", "Ga2": "3 Ir at 2.65 Å, 4 Ga (3 at 2.69 and 1 at 3.20 Å) and 3 Y at 2.94 Å"}, "lowest_mixture_of_other_formulas": [{"formula": "Y2Ir3Ga9", "space_group": "Cmcm", "share_of_atoms": 0.467, "formation_energy_eV_per_atom": -0.739, "structure_is_from": "the Materials Project"}, {"formula": "Y2Ir3Ga5", "space_group": "Ibam", "share_of_atoms": 0.333, "formation_energy_eV_per_atom": -0.843, "structure_is_from": "Alexandria"}, {"formula": "YGa2", "space_group": "P6/mmm", "share_of_atoms": 0.2, "formation_energy_eV_per_atom": -0.773, "structure_is_from": "the Materials Project"}], "energy_above_that_mixture_meV_per_atom": 42}, "notes_on_the_results": {"notes": ["The relaxed crystal is itself among the listed phases, one from Alexandria.", "No lower state came from starting with parallel or opposed spins."]}, "run_times": {"relaxation_and_ground_state": ["The learned potential PET-MAD, first guess at the structure, which DFT may not use (15 atoms): 13 s on 4 vCPUs (AMD EPYC).", "r²SCAN single point, 7 runs (15 atoms): from 9 s (128 k-points, light settings) to 23 s (128 k-points, spin-polarised, light settings) on 4 vCPUs (AMD EPYC), summing to 1.8 min.", "r²SCAN single point, 2 runs (30 atoms, spin-polarised, light settings): 20 s (4×4×4 k-mesh) and 22 s (64 k-points) on 16 vCPUs (AMD EPYC).", "r²SCAN relaxation (15 atoms, 128 k-points, 4 steps): 18 s on 4 vCPUs (AMD EPYC).", "r²SCAN single point with band energies (15 atoms, 256 k-points, bands at 44 k-points): 11 s on 16 vCPUs (AMD EPYC).", "r²SCAN single point with density of states (15 atoms, 5×5×5 k-mesh, 10×10×10 k-mesh for the density of states): 9 s on 16 vCPUs (AMD EPYC).", "r²SCAN+SOC single point with density of states (15 atoms, 5×5×5 k-mesh, 10×10×10 k-mesh for the density of states): 23 s on 16 vCPUs (AMD EPYC).", "Together these used 32 vCPU-minutes."]}}